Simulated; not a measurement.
{"step": "Mo(HCl)(NH2)Cl* → Mo(NH2)Cl* + HCl*", "face": "β-Mo₂N(001)", "about": "Part of a network of reactions for the thermal atomic layer deposition of Mo2N on itself. In rev-vdW-DF2 it had the lowest surface energy of 12 endings with the film's own formula, of 8 low-index faces that aren't polar, each in its smallest cell. In rev-vdW-DF2's tests of this slab with Cl, CO and an adatom, a finer k-mesh than the energies' moved an energy of adsorption by up to 0.03 eV (1.3%), a wider cell (where the site was the same) by 0.01 eV (0.4%), and more held layers by 0.01 eV (0.6%), where the percentages are of those energies' mean size. In rev-vdW-DF2 3.5% of the bulk crystal's phonon modes are imaginary, down to 125i cm⁻¹, so it may distort, though this slab didn't. By that functional's static energies this ending would take up more N wherever the film is stable, so a lone fragment here binds to a face that would probably be partly covered. Vibrations are taken on a rigid slab, so by the reduced mass the stretch of a bond to one of its N, other than H's, can be a quarter or more too low. The film is taken to be this form of the crystal, though it may grow in another, or be amorphous.", "method": "Plane-wave PAW DFT in our DFT code. rev-vdW-DF2 made the structures and vibrations, from starts that learned potentials proposed, and r²SCAN+rVV10, optB88-vdW and RPBE are single points on those structures. optB88-vdW is close kin to rev-vdW-DF2, so their agreement shows little, and RPBE has no dispersion, so it binds large fragments too weakly. A star marks what is adsorbed. Each fragment is alone in its cell on a clean face, where a film that grows is crowded and rough. Energies are electronic, with no zero-point energy unless they say so. The slab is Mo72N36, with its lowest 72 atoms held, in a cell of 1.08 nm² by 30 Å, with a dipole correction. Its k-mesh is 2×2 shifted for structures and 3×3 shifted for energies, which are extrapolated from a Gaussian smearing of 0.2 eV. Each energy had a search for lower electronic states. rev-vdW-DF2's also tested for a magnet, and the other methods have spin only where it found one. Wavenumbers are with the slab held still, so by the reduced mass the stretch of a bond to one of its atoms is too low, by up to about half where that atom is much the lighter. Reactants and products are each at their lowest found, and apart, from runs that aren't among those timed here. Atoms count as bonded within 1.22 times the sum of their covalent radii plus 0.1 Å, and hollows of different stacking aren't told apart.", "search": "The learned potential PET-MAD began 18 scans and 40 guesses with the bonds half made, and refined the lowest, which it also tried at 24 other places. Another learned potential climbed from 32 copies of the lowest tops. DFT tried 3 of the lowest paths, and a lower one may exist. Moves between sites and conformers are taken to be faster than the step. One calculator jumped between all these structures, which is the likely cause of any warning on its trajectory's energy.", "known_errors": ["Against 15 barriers of small molecules on Ru, Rh, Ir and NiAl, derived from measurements (three are those of functionals that match molecular beams, one of them RPBE), the mean absolute error was 0.41 eV (46% of the mean size) in rev-vdW-DF2, 0.50 (55%) in r²SCAN+rVV10, 0.35 (39%) in optB88-vdW and 0.16 (18%) in RPBE. On average rev-vdW-DF2 put the 7 from the gas 0.56 eV (77%) too low, the 5 splittings on the surface 0.29 eV (31%) too low and the 3 recombinations 0.28 eV (22%) too high. In rev-vdW-DF2, 29 differences between them of over 0.2 eV (0.87 on average) were 58% off, and 86% had the right sign. So rev-vdW-DF2 missed our pass mark (0.2 eV and 25%, with differences under 50% off and 85% right in sign). RPBE met it. Trends between faces are barely tested. No measured case had a halogen, a precursor or a large ligand, or was on Mo or a silicide.", "In all 26 whole reactions that were checked against tabulated enthalpies (of metal halides, carbonyls and RuO₄), all four methods put the way from the gaseous precursor to the film too far uphill, by a mean 1.6 to 1.9 eV a molecule (47% to 57% of the mean size). Their spread doesn't show this error, and how it's shared among the steps is unknown.", "A random 162 steps were searched again on PET-MAD alone, about three times as hard and from another seed. In rev-vdW-DF2 its top was over 0.1 eV lower (about 14% of a typical barrier) in 24, and that much higher in 11. Only 10 of the lower ones were converged saddles that lead to the products, and those were at most 0.5 eV lower.", "As a test of the program alone, VASP made r²SCAN+rVV10 single points on the same structures for 1099 steps of smaller fragments without spin. Its barriers differed from our DFT code's by a mean 0.004 eV (0.6% of their mean size), and by at most 0.03."], "outcome": "On the lowest proposed path DFT couldn't converge this step's saddle, so the barrier is only an estimate, which may be too high or too low. The top is no stationary point: DFT relaxed it with its reacting coordinates held where PET-MAD's path was highest, and with springs on any other bond within the adsorbate that was about to part. Its distances from the slab were held too, as a first relaxation slid away from that point or was otherwise unsound. ", "reaction_energy_eV": {"rev-vdW-DF2": 0.0, "r²SCAN+rVV10": 0.04, "optB88-vdW": 0.0, "RPBE": 0.12, "range": "0.12 eV, of values near zero (0.04 eV without RPBE)", "signs": "too near zero to tell"}, "in_rev-vdW-DF2": {"apart": {"Mo(HCl)(NH2)Cl*": "Mo to 4 Mo; Cl to 1 Mo; N to 1 Mo", "Mo(NH2)Cl*": "Mo to 4 Mo; Cl to 1 Mo; N to 1 Mo", "HCl*": "Cl to 1 Mo"}, "at_the_top": {"bonds_to_the_slab_Å": {"Mo1–Mo(s)": [2.45, 2.68, 2.83, 2.85], "Cl4–Mo(s)": [2.51], "N5–Mo(s)": [2.16]}, "own_bonds_Å": {"Cl2–H3": 1.38, "Mo1–Cl4": 2.37, "Mo1–N5": 2.06, "N5–H6": 1.03, "N5–H7": 1.03}, "bader_charge_e": -0.58, "bader_charges_e": {"Mo1": 0.61, "Cl2": -0.38, "H3": 0.2, "Cl4": -0.57, "N5": -1.18, "H6": 0.37, "H7": 0.37}, "work_function_eV": {"clean": 4.15, "with_it": 4.28}, "d_band_centre_of_the_bonded_atoms_when_clean_eV": -0.3, "largest_move_of_a_slab_atom_Å": 0.23, "wavenumbers_cm-1": "38i 34 43 93 105 125 183 191 206 316 382 399 473 539 611 696 706 1476 1795 3318 3402", "structure_Å": "Mo1 0.00 0.00 1.51; Cl2 -2.50 1.31 3.61; H3 -1.97 1.33 2.34; Cl4 1.66 1.55 2.19; N5 -1.35 -1.52 1.84; H6 -2.23 -1.25 2.30; H7 -1.01 -2.40 2.25; Mo(s) -1.44 -1.60 -0.32; Mo(s) 1.64 1.45 -0.32; Mo(s) -1.26 1.29 -0.14; Mo(s) 1.45 -1.47 -0.20"}}, "doubts": ["Some of these results are doubtful; see the notes after them."], "notes_on_the_results": {"doubts": ["Mo(NH2)Cl* had the program's warning on its electronic state: density in vacuum."]}, "run_times": ["a search for a fragment's poses with the learned potential PET-MAD (115 atoms): 735 s on 16 vCPUs (AMD EPYC).", "a search for a step's saddles with the learned potential PET-MAD (115 atoms): 2,101 s on 16 vCPUs (AMD EPYC).", "rev-vdW-DF2 search for a saddle and its ends in our DFT code, with the learned potential PET-MAD choosing the steps, 3 runs (115 atoms): 416 to 4,054 s each on 16 vCPUs (Intel Xeon).", "rev-vdW-DF2 relaxation of a slab in our DFT code (108 atoms): 56 s on 16 vCPUs (AMD EPYC).", "rev-vdW-DF2 single point on a slab in our DFT code, with a search for lower electronic states, 3 runs (108 to 115 atoms): 44 to 733 s each on 16 vCPUs (AMD EPYC, Intel Xeon).", "r²SCAN+rVV10 single point on a slab in our DFT code, with a search for lower electronic states, 2 runs (108 to 115 atoms): 206 to 1,252 s each on 16 vCPUs (AMD EPYC, Intel Xeon).", "optB88-vdW single point on a slab in our DFT code, with a search for lower electronic states, 2 runs (108 to 115 atoms): 84 to 107 s each on 16 vCPUs (AMD EPYC, Intel Xeon).", "RPBE single point on a slab in our DFT code, with a search for lower electronic states, 2 runs (108 to 115 atoms): 61 to 84 s each on 16 vCPUs (AMD EPYC).", "searches for saddles and their ends with a learned potential, and not DFT (115 atoms): 33 s on one shared H100.", "rev-vdW-DF2 relaxation of a held top in our DFT code, with the learned potential PET-MAD choosing the steps (115 atoms): 142 s on 16 vCPUs (AMD EPYC).", "rev-vdW-DF2 force constants of an adsorbate by finite differences in our DFT code, 2 runs (115 atoms): 396 to 563 s each on 16 vCPUs (AMD EPYC)."]}